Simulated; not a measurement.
{"formula": "BaMg4Zn2", "space_group": "Cmmm", "property": "optical response and colour of a metal", "method": {"name": "r²SCAN", "program": "dft", "known_error": "In our tests on 21 metals, its reflectance near 633 nm missed the measured one by 4 percentage points in the median, but by 19 to 28 in copper, TiN and AuAl₂, and in an earlier test by 38 in VN."}, "notes": ["The spectrum is that of independent particles, without local fields or spin–orbit coupling. The free electrons' damping isn't calculated, but taken as 0.1 eV. The transitions between bands are smeared by 0.1 eV, and their lifetimes, which would smooth peaks and dips, are left out.", "A reflectance is a flat surface's at normal incidence, and the colour is that of its mirror reflection in daylight. They and ε are means over polarisations. The film is free-standing and has that mean ε, and the sunlight is AM1.5G. The sphere is far smaller than the wavelength, and a value for a range is a mean over photon energy. The dip is the lowest clear local minimum from 390 to 750 nm, and its place is only rough.", "The lowest plasmon is taken as the first energy at which ε₁ rises through zero with an ε₂ under 2, or under 5 if that zero is sharp. The strongest peak of energy loss can lie far higher. Over 8 eV ε₁ often grazes zero, so the plasmon can be many eV wide, and another zero could have counted. Its energy hasn't been tested against measurement."], "values": {"unscreened_plasma_energy_of_free_electrons_eV": 5.58, "least_unscreened_plasma_energy_over_polarisations_eV": 5.0, "polarisation_of_plasmon_and_onset": "along a", "lowest_plasmon_eV": 10.35, "interband_onset_eV": null, "reflectance_percent": {"450 nm": 70, "550 nm": 66, "633 nm": 74, "650 nm": 75}, "permittivity_at_633_nm": {"ε1": -14, "ε2": 12}, "dip_in_reflectance": {"wavelength_nm": 530, "reflectance_percent": 66}, "interband_ε2": {"0.5 eV": 71, "0.75 eV": 44, "1 eV": 39, "1.25 eV": 24, "1.5 eV": 21, "2 eV": 11, "3 eV": 6.5, "5 eV": 1.7}, "plasmonic_quality_−ε1/ε2_at_633_nm": 1.2, "colour_CIELAB": {"L*": 86, "a*": 5, "b*": -2, "C*": 5}, "sunlight_absorbed_by_an_opaque_piece_percent": 25, "daylight_through_a_10_nm_film_percent": 31, "width_of_hyperbolic_range_eV": 0.0, "absorption_of_a_small_sphere_in_water_um2_per_um3": {"400 to 700 nm": 18, "700 to 1350 nm": 3.5}, "mean_interband_ε2_from_800_to_2500_nm": 37}, "structure": {"cell": {"a": 4.59, "b": 16.499, "c": 4.63}, "sites": [["Ba", "2a", 0, 0, 0], ["Mg", "4i", 0, 0.3169, 0], ["Mg", "4j", 0, 0.1833, 0.5], ["Zn", "4j", 0, 0.4186, 0.5]], "relaxed_in": "r²SCAN", "starting_structure": "a calculated one from the Alexandria database"}, "ground_state": {"method": "r²SCAN", "program": "dft", "energy_above_hull_meV_per_atom": 22, "magnetic_order": "none"}, "notes_on_the_results": {"notes": ["The free electrons' plasma energy is 5.58 eV (6.0 along a, 5.0 along b and 5.7 along c). The plasmon is given for light polarised along a, where the crystal conducts best. With the transitions between bands, the lowest plasmon lies at 10.35 eV, where that polarisation's ε₁ rises through zero and ε₂, with the free electrons' part, is 0.37.", "For light polarised along a, the ε₂ of the transitions between bands is already over 1 at 0.3 eV, the lowest energy that is looked at, so no onset is given. A clear window, in which it stays under 1 just above the plasmon, is looked for only where the plasmon lies under 5 eV.", "At 633 nm, depending on the polarisation, it reflects 73% along a, 75% along b and 73% along c, a contrast of 3 points by the unrounded values.", "Between 0.5 and 5 eV, a small sphere of it in water absorbs with its most prominent peak at 4.80 eV, where its cross-section for each volume is 312 μm² per μm³ and ε is −3.6 + 1.0i for the polarisation that absorbs most. The sphere's plasmon needs ε₁ near −3.5 and a small ε₂."]}, "run_times": {"this_property": ["r²SCAN single point with independent-particle optics (7 atoms, 336 k-points, 168-point k-mesh for the optics, 93 bands, k·p interpolation between the k-points): 65 s on 4 vCPUs (AMD EPYC)."]}}